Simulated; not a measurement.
{"step": "Al(hfac)(CH3)2* → Al(hfac)(CH3)* + CH3*", "abbreviations": {"hfac": "hexafluoroacetylacetonate, C5HO2F6"}, "face": "θ-CuAl₂(101)", "about": "Part of a network of reactions for the thermal atomic layer deposition of CuAl2 on itself. The slab was cut from the crystal at rev-vdW-DF2's lattice (a = 6.044, c = 4.870 Å), and is 6.3 Å thick, with its lowest 42% of atoms held and Al and Cu outermost. In rev-vdW-DF2 its surface energy is 20% above that of the lowest face that was tried, (001), at chemical potentials midway between those of the film's equilibria with its two neighbouring solids. In rev-vdW-DF2's tests of this slab with Cl, CO and an adatom, a finer k-mesh than the energies' moved an energy of adsorption by up to 0.03 eV (2.5%), a wider cell (where the site was the same) by 0.01 eV (1.1%), and more held layers by 0.11 eV (10.4%), where the percentages are of those energies' mean size. By rev-vdW-DF2's static energies this ending would take up more Al even at the film's Al-poor limit, so a lone fragment here binds to a face that would probably be partly covered. The film is taken to be this form of the crystal, though it may grow in another, or be amorphous.", "method": "Plane-wave PAW DFT in our DFT code. rev-vdW-DF2 made the structures and vibrations, from starts that learned potentials proposed, and r²SCAN+rVV10, optB88-vdW and RPBE are single points on those structures. optB88-vdW is close kin to rev-vdW-DF2, so their agreement shows little, and RPBE has no dispersion, so it binds large fragments too weakly. A star marks what is adsorbed. Each fragment is alone in its cell on a clean face, where a film that grows is crowded and rough. Energies are electronic, with no zero-point energy unless they say so. The slab is Al64Cu32, with its lowest 40 atoms held, in a cell of 1.88 nm² by 25 Å, with a dipole correction. Its k-mesh is 2×2 shifted for structures and 2×2 shifted for energies, which are extrapolated from a Gaussian smearing of 0.2 eV. Each energy had a search for lower electronic states. rev-vdW-DF2's also tested for a magnet, and the other methods have spin only where it found one. Wavenumbers are with the slab held still, so by the reduced mass the stretch of a bond to one of its atoms is too low, by up to about half where that atom is much the lighter. Reactants and products are each at their lowest found, and apart, from runs that aren't among those timed here. Free molecules and solids were relaxed in rev-vdW-DF2 too, in cells and meshes of their own, and each method has one cutoff for them and the slab. Atoms count as bonded within 1.22 times the sum of their covalent radii plus 0.1 Å, and hollows of different stacking aren't told apart.", "search": "The learned potential PET-MAD began 18 scans and 40 guesses with the bonds half made, and refined the lowest, which it also tried at 24 other places. Another learned potential climbed from 32 copies of the lowest tops. A second search began from a low pose of Al(hfac)(CH3)2* that DFT had relaxed, and DFT also tried pulling that apart. DFT tried 3 of the lowest paths, and a lower one may exist. Moves between sites and conformers are taken to be faster than the step. One calculator jumped between all these structures, which is the likely cause of any warning on its trajectory's energy.", "known_errors": ["Against 15 barriers of small molecules on Ru, Rh, Ir and NiAl, derived from measurements (three are those of functionals that match molecular beams, one of them RPBE), the mean absolute error was 0.41 eV (46% of the mean size) in rev-vdW-DF2, 0.50 (55%) in r²SCAN+rVV10, 0.35 (39%) in optB88-vdW and 0.16 (18%) in RPBE. On average rev-vdW-DF2 put the 7 from the gas 0.56 eV (77%) too low, the 5 splittings on the surface 0.29 eV (31%) too low and the 3 recombinations 0.28 eV (22%) too high. In rev-vdW-DF2, 29 differences between them of over 0.2 eV (0.87 on average) were 58% off, and 86% had the right sign. So rev-vdW-DF2 missed our pass mark (0.2 eV and 25%, with differences under 50% off and 85% right in sign). RPBE met it. Trends between faces are barely tested. No measured case had a halogen, a precursor or a large ligand, or was on Mo or a silicide.", "In all 26 whole reactions that were checked against tabulated enthalpies (of metal halides, carbonyls and RuO₄), all four methods put the way from the gaseous precursor to the film too far uphill, by a mean 1.6 to 1.9 eV a molecule (47% to 57% of the mean size). Their spread doesn't show this error, and how it's shared among the steps is unknown.", "A random 162 steps were searched again on PET-MAD alone, about three times as hard and from another seed. In rev-vdW-DF2 its top was over 0.1 eV lower (about 14% of a typical barrier) in 24, and that much higher in 11. Only 10 of the lower ones were converged saddles that lead to the products, and those were at most 0.5 eV lower.", "As a test of the program alone, VASP made r²SCAN+rVV10 single points on the same structures for 1099 steps of smaller fragments without spin. Its barriers differed from our DFT code's by a mean 0.004 eV (0.6% of their mean size), and by at most 0.03."], "outcome": "On the lowest proposed path DFT found no saddle, and its start relaxed straight to the products. The top is no stationary point: DFT relaxed it with its reacting coordinates held where PET-MAD's path was highest, and with springs on any other bond within the adsorbate that was about to part. Its distances from the slab were held too, as a first relaxation slid away from that point or was otherwise unsound.", "top_above_the_reactants_eV": {"rev-vdW-DF2": 0.85, "r²SCAN+rVV10": 0.6, "optB88-vdW": 0.96, "RPBE": 0.87, "range": "0.36 eV, 44% of their mean size (0.36 eV without RPBE)"}, "top_above_the_free_molecule_eV": {"rev-vdW-DF2": -0.91, "r²SCAN+rVV10": -1.42, "optB88-vdW": -1.02, "RPBE": 1.15, "range": "2.57 eV, 228% of their mean size (0.51 eV without RPBE)", "signs": "differ, but only by RPBE's"}, "reaction_energy_eV": {"rev-vdW-DF2": -0.34, "r²SCAN+rVV10": -0.44, "optB88-vdW": -0.33, "RPBE": -0.53, "range": "0.20 eV, 49% of their mean size (0.11 eV without RPBE)", "signs": "agree"}, "rates": {"about": "By transition-state theory, at kT/h over the highest in free energy of the top and the two sides, with no tunnelling, diffusion or count of equivalent paths. Where two fragments meet, a constant is per site, and is to be multiplied by both coverages. The adsorbate's atoms vibrate harmonically on a rigid slab, with imaginary modes and those under 50 cm⁻¹ raised to that, which understates the entropy of what is loosely bound.", "°C": [200, 300, 400], "forward": {"rev-vdW-DF2_zero_point_change_to_the_top_eV": -0.02, "rev-vdW-DF2_prefactor_over_the_top_at_300_°C_per_s": "1.7e+12", "log10_rate_constant_per_s": {"rev-vdW-DF2": [3.5, 5.0, 6.1], "r²SCAN+rVV10": [6.1, 7.2, 7.9], "optB88-vdW": [2.2, 3.9, 5.2], "RPBE": [3.2, 4.8, 5.9], "range": [3.9, 3.3, 2.7], "range_without_RPBE": [3.9, 3.3, 2.7]}}, "backward": {"rev-vdW-DF2_zero_point_change_to_the_top_eV": -0.01, "rev-vdW-DF2_prefactor_over_the_top_at_300_°C_per_s": "2.1e+11", "log10_rate_constant_per_s": {"rev-vdW-DF2": [-1.3, 0.9, 2.4], "r²SCAN+rVV10": [0.3, 2.2, 3.6], "optB88-vdW": [-2.4, 0.0, 1.7], "RPBE": [-3.4, -0.9, 0.9], "range": [3.7, 3.1, 2.7], "range_without_RPBE": [2.7, 2.2, 1.9]}}, "from_the_gas": {"about": "Of an ideal gas that is trapped at every collision, and then either leaves or takes this step, on 15 sites a nm².", "collisions_per_site_and_s_at_10_Pa": [5000.0, 4500.0, 4200.0], "log10_chance_per_collision": {"rev-vdW-DF2": [0.0, -0.3, -1.1], "r²SCAN+rVV10": [0.0, 0.0, 0.0], "optB88-vdW": [0.0, 0.0, -0.5], "RPBE": [-20.3, -18.1, -16.5], "range": [20.3, 18.1, 16.5], "range_without_RPBE": [0.0, 0.3, 1.1]}}}, "in_rev-vdW-DF2": {"apart": {"Al(hfac)(CH3)2*": "O to 1 Al (×2); C to 1 Cu", "Al(hfac)(CH3)*": "Al to 2 Al and 1 Cu; O to 1 Al (×2); C to 1 Al", "CH3*": "C to 1 Al"}, "along_the_path": {"top": {"eV_against_the_top_on_the_structures_mesh": 0.0, "parting_Al1–C6_Å": 2.39, "bonded": "Al to 2 Al and 1 Cu; C to 1 Al (×2); O to 1 Al; C to 1 Cu; F to 1 Al"}, "after": {"eV_against_the_top_on_the_structures_mesh": -0.38, "parting_Al1–C6_Å": 3.33, "bonded": "Al to 2 Al and 1 Cu; C to 1 Al (×2); O to 1 Al; C to 1 Cu"}}, "at_the_top": {"bonds_to_the_slab_Å": {"Al1–Al(s)": [2.72, 2.89], "Al1–Cu(s)": [2.9], "C6–Al(s)": [2.05], "O10–Al(s)": [1.87], "C11–Cu(s)": [2.01], "C12–Al(s)": [2.26], "F22–Al(s)": [2.08]}, "own_bonds_Å": {"Al1–C2": 1.95, "Al1–C6": 2.39, "Al1–O10": 1.87, "O10–C11": 1.45, "C11–C12": 1.5, "C12–C14": 1.4, "Al1–O15": 1.85, "C14–O15": 1.29, "C14–C16": 1.53, "C16–F17": 1.35, "C16–F18": 1.35, "C16–F19": 1.35, "C11–C20": 1.49, "C20–F21": 1.33, "C20–F22": 1.46, "C20–F23": 1.34}, "bader_charge_e": -1.72, "bader_charges_e": {"Al1": 2.25, "C2": -0.71, "C6": -0.87, "O10": -1.44, "C11": 0.3, "C12": -0.35, "C14": 0.74, "O15": -1.29, "C16": 1.75, "F17": -0.64, "F18": -0.64, "F19": -0.62, "C20": 1.6, "F21": -0.64, "F22": -0.69, "F23": -0.62}, "work_function_eV": {"clean": 4.58, "with_it": 4.5}, "d_band_centre_of_the_bonded_atoms_when_clean_eV": -3.3, "largest_move_of_a_slab_atom_Å": 0.42, "wavenumbers_cm-1": "29 39 43 56 61 69 80 93 95 117 129 145 170 191 197 204 234 253 270 276 284 303 325 366 388 412 457 472 491 502 515 552 588 591 607 613 651 656 666 684 688 727 788 816 841 889 967 1037 1076 1107 1116 1132 1190 1191 1212 1237 1364 1378 1383 1400 1405 1499 2849 2924 2930 2992 2996 3009 3041", "structure_Å": "Al1 0.00 0.00 1.95; C2 0.50 1.30 3.31; H3 -0.15 2.19 3.25; H4 0.42 0.90 4.33; H5 1.54 1.65 3.17; C6 1.99 -1.32 1.80; H7 1.78 -2.39 1.94; H8 3.09 -1.20 1.64; H9 1.85 -0.83 2.78; O10 -1.65 0.35 1.14; C11 -2.97 -0.12 1.48; C12 -2.96 -1.55 1.95; H13 -3.92 -1.95 2.30; C14 -1.82 -2.12 2.52; O15 -0.62 -1.63 2.56; C16 -1.91 -3.52 3.14; F17 -1.02 -4.38 2.58; F18 -3.14 -4.07 3.01; F19 -1.62 -3.45 4.46; C20 -3.53 0.80 2.51; F21 -4.80 0.55 2.84; F22 -3.56 2.16 1.95; F23 -2.81 0.95 3.63; Al(s) -1.19 0.27 -0.67; Cu(s) 0.89 1.61 -0.30; Al(s) 1.64 -0.68 -0.11; Cu(s) -3.97 -0.01 -0.26; Al(s) -3.42 -2.47 -0.06; Al(s) -3.88 2.51 -0.08"}}, "notes": ["Whatever has over nine atoms other than H is in a wider cell than the rest. Each energy is taken against its own cell's clean slab.", "In RPBE the reactant lies above the free molecule at this structure, so that method's rates here mean little.", "No barrier was sought between the gas and its adsorbed state."], "run_times": ["a search for a fragment's poses with the learned potential PET-MAD (119 atoms): 1,359 s on 16 vCPUs (Intel Xeon).", "a search for a step's saddles with the learned potential PET-MAD, 2 runs (119 atoms): 1,272 to 2,106 s each on 16 vCPUs (AMD EPYC, Intel Xeon).", "rev-vdW-DF2 search for a saddle and its ends in our DFT code, with the learned potential PET-MAD choosing the steps, 5 runs (119 atoms): 580 to 5,144 s each on 16 vCPUs (AMD EPYC, Intel Xeon).", "rev-vdW-DF2 relaxation of a slab in our DFT code (96 atoms): 142 s on 16 vCPUs (Intel Xeon).", "rev-vdW-DF2 single point on a slab in our DFT code, with a search for lower electronic states, 3 runs (96 to 119 atoms): 40 to 200 s each on 16 vCPUs (AMD EPYC, Intel Xeon).", "r²SCAN+rVV10 single point on a slab in our DFT code, with a search for lower electronic states, 2 runs (96 to 119 atoms): 136 to 280 s each on 16 vCPUs (Intel Xeon).", "optB88-vdW single point on a slab in our DFT code, with a search for lower electronic states, 2 runs (96 to 119 atoms): 31 to 55 s each on 16 vCPUs (AMD EPYC).", "RPBE single point on a slab in our DFT code, with a search for lower electronic states, 2 runs (96 to 119 atoms): 27 to 56 s each on 16 vCPUs (AMD EPYC, Intel Xeon).", "searches for saddles and their ends with a learned potential, and not DFT (119 atoms): 32 s on one shared H100.", "rev-vdW-DF2 relaxation of a held top in our DFT code, with the learned potential PET-MAD choosing the steps (119 atoms): 148 s on 16 vCPUs (Intel Xeon).", "rev-vdW-DF2 force constants of an adsorbate by finite differences in our DFT code, 4 runs (119 atoms): 823 to 3,336 s each on 16 vCPUs (AMD EPYC, Intel Xeon)."]}